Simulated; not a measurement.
{"formula": "MgMoO4", "space_group": "I4_1/amd", "property": "band gap", "method": {"name": "HSE06, without phonons or spin–orbit coupling, but for the values that name the coupling", "program": "dft"}, "caution": "The crystal's structure or ground state is in some doubt; see the notes after the results.", "values": {"band_gap_eV": 5.18, "gap_type": "direct", "valence_top_at": "Γ", "conduction_bottom_at": "Γ", "least_direct_gap_eV": 5.18, "band_gap_with_spin_orbit_eV": 5.18}, "measured": ["Measured on MgMoO4 (C2/m): band gap 4.97 eV (single crystal, optical absorption edge).", "Measured on MgMoO4 (C2/m): optical gap 4.97 eV (the energy at which the edge's Urbach tails converge, from 100 to 500 K, by optical absorption, on a single crystal)."], "structure": {"origin_choice": 2, "cell": {"a": 6.725, "c": 6.638}, "sites": [["Mg", "4a", 0, 0.75, 0.125], ["Mo", "4b", 0, 0.25, 0.375], ["O", "16h", 0, 0.0402, 0.2152]], "relaxed_in": "r²SCAN", "starting_structure": "a guess, made by putting other elements into a known structure and scaling its cell"}, "ground_state": {"method": "r²SCAN", "program": "dft", "energy_above_hull_meV_per_atom": 88, "band_gap_eV": 4.12, "magnetic_order": "none"}, "notes_on_the_results": {"notes": ["Spin–orbit coupling doesn't change the gap in r²SCAN on this structure, and so is taken not to change HSE06's.", "The remaining notes are on the crystal's structure and ground state.", "The crystal lies 88 meV per atom above another structure of this formula, a measured one (COD 2300504) in space group C2/m."], "on_the_method": {"known_error": "In our tests on 35 oxides of early transition metals to which it gave over 4 eV, HSE06's gap was always wider than the measured one, mostly an edge of absorption, by 1.0 eV on average."}}, "run_times": {"this_property": ["HSE06 single point with band energies (12 atoms, 32 k-points, bands at 1 k-point): 11 s on 16 vCPUs (AMD EPYC).", "r²SCAN+SOC single point with band energies (12 atoms, 4×4×4 k-mesh, with a search for the band edges over many further k-points): 6 s on 16 vCPUs (AMD EPYC).", "Together these used 4.5 vCPU-minutes.", "Of these, the runs added for a study of the band edges with spin–orbit coupling (methods run: r²SCAN+SOC) used 96 vCPU-seconds.", "A calculation may also rest on runs that weren't added for it."]}}